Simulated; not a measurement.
{"formula": "Li3Y2NpSe6", "space_group": "C2/m", "property": "refractive index and optical absorption", "method": {"name": "r²SCAN by independent particles, moved to HSE06's gap, without excitons, local fields, phonons or spin–orbit coupling", "program": "dft", "known_error": "We have no test on magnets, and in our tests on 54 other crystals with direct gaps over 1.2 eV, it missed the refractive index measured below the gap by 3% on average."}, "notes": ["In a magnet one shift for all transitions is crude, and those within an ion's own shell, which colour many such crystals, are missing. With Np, spin–orbit coupling could lower the edge by anything from almost nothing to about 1.2 eV, and no value from this spectrum is corrected for that. If p, d or f levels of Np form a band edge, spin–orbit coupling mixes them, which can brighten a weak or forbidden transition, though not one that parity forbids, and can shrink the spread between polarisations. r²SCAN misplaces the f levels of Np, so the transitions from or to them are unreliable.", "Spin–orbit coupling, which is left out, splits a partly filled f shell, and may change the gap and this spectrum markedly.", "The onsets share the error of HSE06's gap. We have no test on such magnets, and in our tests on four magnetic dioxides of actinides HSE06 missed the measured gap by 0.3 eV on average.", "Coordinates of k are in the reciprocal axes of the conventional cell.", "The remaining notes are on the crystal's structure and ground state.", "A partly filled 5f shell has several states in r²SCAN, and a calculation can end in one that is up to 0.1 eV per atom above the lowest, with another gap and another ranking of the magnetic orders.", "The ground state's moments on neptunium are the spins alone, without the orbital moments that spin–orbit coupling brings. The real moments on neptunium, and their order, may be quite different, or they may vanish.", "r²SCAN puts the filled 5f levels of neptunium too high and the empty ones too low, so the real gap may be much wider than r²SCAN's.", "With spin–orbit coupling a gap in r²SCAN is usually too narrow, so it needn't be nearer the real one than the gap without.", "r²SCAN can choose the wrong magnetic order, or give one to a crystal that really has none."], "caution": "Some of these results are doubtful; see the notes after them.", "values": {"refractive_index_at_long_wavelengths": 2.46, "electronic_permittivity": 6.07, "refractive_index_at_589_nm": 2.77, "refractive_index_at_589_nm_by_polarisation": {"perpendicular to the ab plane": 2.46, "along a": 2.9, "along b": 2.92}, "birefringence_at_long_wavelengths": 0.193, "birefringence_at_589_nm": 0.455, "abbe_number": null, "onset_of_direct_absorption_at_1_per_μm_eV": 2.15, "onset_above_band_gap_eV": 0.45, "onset_of_direct_absorption_at_10_per_μm_eV": 2.69, "direct_absorption_at_589_nm_per_μm": 0.22, "efficiency_of_an_ideal_solar_cell_0.5_μm_thick_by_direct_absorption_percent": 14.7}, "structure": {"cell": {"a": 7.118, "b": 12.334, "c": 6.904, "beta": 110.07}, "sites": [["Li", "2a", 0, 0, 0], ["Li", "4g", 0, 0.3304, 0], ["Y", "4h", 0, 0.1664, 0.5], ["Np", "2d", 0, 0.5, 0.5], ["Se", "4i", 0.2441, 0, 0.7537], ["Se", "8j", 0.2457, 0.1702, 0.2473]], "relaxed_in": "r²SCAN", "starting_structure": "a calculated one from the Alexandria database"}, "ground_state": {"method": "r²SCAN", "program": "dft", "energy_above_hull_meV_per_atom": 7, "magnetic_order": "ferromagnetic", "kind_of_order_is_decided_in_this_method": false}, "notes_on_the_results": {"notes": ["Every transition is moved up by 0.93 eV, which makes the least direct gap 2.10 eV, as in HSE06. The band gap in HSE06 is 1.70 eV, and without phonons nothing is absorbed between the two.", "The transition across r²SCAN's least direct gap, at the zone-boundary point k = (0, 1, 0), is weak: its Kane energy 2|p|²/m is 0.34 eV, as a mean over polarisations. The first transition at that point whose mean Kane energy is 1 eV or more lies 1.87 eV higher.", "Some polarisation reaches 1 per μm at 2.12 eV, and at 2.64 eV all of them do, a spread of 0.51 eV. The first polarisation lies along b and the last perpendicular to the ab plane, 90° apart.", "Up to 9 eV, the mean ε₂, smoothed by 0.1 eV, has peaks of 2.1 at 2.8 eV, 2.6 at 3.3 eV, 8.1 at 4.6 eV and 9.6 at 7.1 eV.", "Light of 589 nm lies above the direct gap, so the index there is the real part of a complex one, which we haven't tested and which can change fast with the wavelength. The mean index rises by 0.1621 from 656 to 486 nm, for an Abbe number of 10.9, which doesn't count, since the crystal absorbs at or near those wavelengths.", "Sunlight (AM1.5G) offers 22.6 mA/cm² above the band gap of 1.70 eV, of which a film 500 nm thick on a mirror, with no reflection at its front, absorbs 11.6 by direct transitions. With only the radiative loss of a perfect absorber with that gap, a film's efficiency would be 14.7%. With so indirect a gap a real film also absorbs with a phonon's help, as silicon does, and could be far more efficient.", "The remaining notes are on the crystal's structure and ground state.", "The magnetic order is undecided, since the lowest states are too close to rank with confidence.", "The gap depends on the order: in r²SCAN and on the same k-points, another state, with opposed spins and no net moment, has a gap that is 0.11 eV wider.", "The magnetic order is in doubt, since the runs that ranked the orders may have filled the orbitals differently."]}, "run_times": {"this_property": ["HSE06 single point with band energies, 2 runs (12 atoms, 3×3×3 k-mesh, bands at 6 k-points, spin-polarised): 6.0 to 22 min each on 16 vCPUs (Intel Xeon).", "PBEsol+U single point, 3 runs (12 atoms, 12 k-points, spin-polarised): 11 to 61 s each on 4 vCPUs (Intel Xeon), summing to 93 s.", "PBEsol+U search for the lowest filling of the orbitals (12 atoms, 12 k-points, spin-polarised, light settings): 80 s on 4 vCPUs (Intel Xeon).", "r²SCAN single point with independent-particle optics, 2 runs (12 atoms, 162 k-points, spin-polarised): 1.8 min (1 k-point for the optics, 41 empty bands) and 13 min (75 empty bands, k·p interpolation between the k-points) on 16 vCPUs (Intel Xeon).", "Together these used 11 vCPU-hours."]}}